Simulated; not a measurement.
{"formula": "KMnW2O8", "space_group": "C2/m", "property": "magnetic ordering temperature, exchange couplings and magnons", "method": {"name": "r²SCAN+U (U = 1.7 eV on Mn and 3 eV on W) fit to collinear orders' energies, with a classical Monte Carlo", "program": "The DFT code and UppASD 6.0.2", "known_error": "On oxides and fluorides with a U it was mostly too low, and came within a quarter of the measured ordering temperature for 7 of 9 in our first test but only 1 of 11 in a second, where it gave 0.1 to 2 times the measured one, and it was far too high for a ferromagnetic iodide."}, "notes": ["These values belong to the calculated collinear order, which may well not be the real one, and another order would have others.", "The couplings are from the energies of collinear orders, with the relaxed crystal held. 10 runs were made, in cells of up to 24 atoms. The k-meshes have 24 points.", "They are fitted to E = −Σ J e·e over pairs of unit vectors, so a positive J favours parallel spins. There are 5 couplings, out to 9.0 Å, which take in those of longer bonds. They have as many terms as there are energies, so nothing tests the fit.", "The model leaves out anisotropy, which can hold a collinear order against a small gain.", "The Curie–Weiss temperature is much rougher than an ordering temperature, and can have the wrong sign where couplings compete.", "A coupling's neighbours are the number of such pairs that an atom of its first site has, on average.", "With the same couplings, quantum spins S would have mean-field and Curie–Weiss temperatures (S + 1)/S times as large as these classical ones.", "With a U the couplings and magnons may still be too strong. Classical spins order too low, which can hide that in the temperature.", "The values leave out spin–orbit coupling.", "The remaining notes are on the crystal's structure and ground state.", "In our tests on oxides, the gap in r²SCAN with a U missed measured ones by 0.5 eV on average, and was about as often too wide as too narrow.", "r²SCAN+U can choose the wrong magnetic order, or give one to a crystal that really has none."], "caution": "Some of these results are doubtful; see the notes after them.", "values": {"neel_temperature_K": null, "mean_field_temperature_K": null, "curie_weiss_temperature_K": -18, "model_keeps_the_order": false, "magnon_bandwidth_meV": null, "mean_spins_with_what_they_induce_μB": {"Mn": 4.0}, "chief_couplings": [{"pair": "Mn–Mn", "distance_Å": 5.64, "neighbours": 2, "spins": "opposed", "J_meV": -1.43}, {"pair": "Mn–Mn", "distance_Å": 5.76, "neighbours": 4, "spins": "half opposed", "J_meV": -0.45}, {"pair": "Mn–Mn", "distance_Å": 7.04, "neighbours": 2, "spins": "opposed", "J_meV": -0.02}, {"pair": "Mn–Mn", "distance_Å": 8.87, "neighbours": 4, "spins": "half opposed", "J_meV": 0.0}, {"pair": "Mn–Mn", "distance_Å": 9.02, "neighbours": 4, "spins": "parallel", "J_meV": 0.0}]}, "structure": {"cell": {"a": 10.054, "b": 5.638, "c": 7.039, "beta": 93.36}, "sites": [["K", "2a", 0, 0, 0], ["Mn", "2c", 0, 0, 0.5], ["W", "4i", 0.3387, 0, 0.2519], ["O", "4i", 0.1757, 0, 0.3313], ["O", "4i", 0.3295, 0, 1.0042], ["O", "8j", 0.0723, 0.2367, 0.6699]], "relaxed_in": "r²SCAN+U (U = 1.7 eV on Mn and 3 eV on W)", "starting_structure": "a calculated one from the Open Quantum Materials Database"}, "ground_state": {"method": "r²SCAN+U", "program": "dft", "energy_above_hull_meV_per_atom": 59, "magnetic_order": "antiferromagnetic"}, "notes_on_the_results": {"notes": ["All of one atom's couplings add up to: Mn +2.89 meV. In such a sum each counts as positive where it favours this order. In the model, parallel spins lie 3.8 meV per spin above this order, with the structure held.", "Cooled in UppASD, the model ends in a spiral or canted state, 0.07 meV per spin below this order. That gain is 4.8% of the cooled state's energy. In that state the Mn–Mn pairs at 5.76 Å that are parallel in this order have a mean cosine of −0.14, and the Mn–Mn pairs at 5.76 Å that are opposed in this order have a mean cosine of −0.16.", "In a classical Monte Carlo (UppASD) the cooled state orders at 2.8 K, against 12 K in mean field. Since that state isn't the collinear order that was calculated, neither of its temperatures is given as a value. In one direction its order has next to no stiffness, since its layers or chains are hardly coupled or since couplings cancel, and a lone layer or chain of such spins never quite orders. So the Monte Carlo's figure is only an estimate: the temperature at which the order spreads across the finite sample that was simulated, or across one of its layers. Whether and where the real crystal orders would depend on its anisotropy and on quantum fluctuations, which are left out."]}, "run_times": {"this_property": ["r²SCAN+U single point, 4 runs (24 atoms, 24 k-points, spin-polarised): 10 to 22 s each on 16 vCPUs, summing to 67 s.", "r²SCAN+U single point, 6 runs (24 atoms, 24 k-points, spin-polarised): 35 to 48 s each on 4 vCPUs (Intel Xeon), summing to 4.2 min.", "UppASD, classical Heisenberg Monte Carlo temperature scan with the model's ground state (2 spins and 16 couplings per cell, supercells of some thousands of spins): 1.8 min on 16 vCPUs (Intel Xeon).", "Together these used 63 vCPU-minutes."]}}